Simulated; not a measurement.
{"formula": "RhTe", "space_group": "P6_3/mmc", "property": "band gap", "method": {"name": "HSE06, without phonons or spin–orbit coupling", "program": "dft", "known_error": "In our tests HSE06 closed several narrow gaps, of up to 0.3 eV, and an optical one of 0.75 eV. A zero can also be false where the real crystal has a lower symmetry."}, "notes": ["The calculation keeps the crystal's symmetry, so it could miss a gap that needs orbitals or charges to order, or atoms to pair.", "The remaining notes are on the crystal's structure and ground state.", "A real form can lie above another if it is made at high pressure or temperature. DFT can also misrank two forms, as r²SCAN puts rutile above anatase, and hcp Co above bcc."], "structure": {"cell": {"a": 4.021, "c": 5.708}, "sites": [["Rh", "2a", 0, 0, 0], ["Te", "2c", "1/3", "2/3", 0.25]], "relaxed_in": "r²SCAN", "starting_structure": "a measured one from the Crystallography Open Database"}, "values": {"band_gap_eV": 0.0, "band_gap_with_spin_orbit_eV": null}, "ground_state": {"method": "r²SCAN", "program": "dft", "energy_above_hull_meV_per_atom": 54, "band_gap_eV": 0.0, "band_gap_with_spin_orbit_eV": 0.0, "magnetic_order": "none"}, "notes_on_the_results": {"notes": ["HSE06 with spin–orbit coupling wasn't run, since so plain a metal would have no gap with it either.", "The remaining notes are on the crystal's structure and ground state.", "The crystal lies 54 meV per atom above another structure of this formula, one built by analogy with a form of Rh₂SnTe, in space group P2_1/c."]}, "run_times": {"this_property": ["HSE06 single point with band energies (4 atoms, 245 k-points, bands at 4 k-points): 24 s on 16 vCPUs (AMD EPYC).", "HSE06 single point (4 atoms, 245 k-points): 8 s on 16 vCPUs (AMD EPYC).", "Together these used 8.5 vCPU-minutes."]}}